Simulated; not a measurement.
{"formula": "K4Na2BiSb", "space_group": "P-6m2", "property": "electric field gradients and quadrupole couplings", "method": {"name": "r²SCAN+rVV10", "program": "dft", "known_error": "In our tests on 74 crystals, 83 quadrupole couplings of various elements lay typically 10% from the measured ones, and within 25% four times in five, though small ones can be far off."}, "notes": ["The gradients are for atoms at rest. Vzz is the tensor's principal value of largest size. A coupling is the size of eQVzz/h, for the isotope's tabulated quadrupole moment Q (Stone, IAEA, INDC(NDS)-0833, 2021, and for Bi arXiv:2503.19488). A site's number counts its element's sites in the structure's order. The gradients are calculated with harder PAW data than usual, which can change the gradients at elements other than Bi by about a tenth.", "Spin–orbit coupling is left out, which can move the gradients at and beside Bi and Sb. In our tests it moved some heavy elements' by next to nothing, and Bi's in Bi₂Se₃ by over half.", "The remaining notes are on the crystal's structure and ground state.", "The ground state's two gaps alone don't show whether spin–orbit coupling has inverted the bands.", "Without spin–orbit coupling, the gap in r²SCAN+rVV10 of a compound of Pb, Bi or Po can be far wider than the real one, as it is in PbTe and Bi₂Te₃.", "With spin–orbit coupling a gap in r²SCAN+rVV10 is usually too narrow, unless the bands are inverted, so it needn't be nearer the real one than the gap without."], "values": {"sites": {"K1": {"Vzz_1e21_V_per_m2": -0.53, "asymmetry": 0.0, "isotope": "39K", "quadrupole_coupling_size_MHz": 0.767, "highest_NQR_line_MHz": 0.384}, "K2": {"Vzz_1e21_V_per_m2": -0.86, "asymmetry": 0.0, "isotope": "39K", "quadrupole_coupling_size_MHz": 1.25, "highest_NQR_line_MHz": 0.626}, "Na1": {"Vzz_1e21_V_per_m2": 1.73, "asymmetry": 0.0, "isotope": "23Na", "quadrupole_coupling_size_MHz": 4.36, "highest_NQR_line_MHz": 2.18}, "Na2": {"Vzz_1e21_V_per_m2": 1.78, "asymmetry": 0.0, "isotope": "23Na", "quadrupole_coupling_size_MHz": 4.48, "highest_NQR_line_MHz": 2.24}, "Bi": {"Vzz_1e21_V_per_m2": 3.07, "asymmetry": 0.0, "Vzz_axis": "along c", "isotope": "209Bi", "quadrupole_coupling_size_MHz": 31.4, "highest_NQR_line_MHz": 5.23}, "Sb": {"Vzz_1e21_V_per_m2": -0.012, "asymmetry": 0.0, "isotope": "121Sb", "quadrupole_coupling_size_MHz": 0.153, "highest_NQR_line_MHz": 0.046}}}, "structure": {"cell": {"a": 5.633, "c": 10.993}, "sites": [["K", "2g", 0, 0, 0.3378], ["K", "2h", "1/3", "2/3", 0.1669], ["Na", "1e", "2/3", "1/3", 0], ["Na", "1f", "2/3", "1/3", 0.5], ["Bi", "1a", 0, 0, 0], ["Sb", "1d", "1/3", "2/3", 0.5]], "relaxed_in": "r²SCAN+rVV10", "starting_structure": "a calculated one from the Open Quantum Materials Database"}, "ground_state": {"method": "r²SCAN+rVV10", "program": "dft", "energy_above_hull_meV_per_atom": 1, "magnetic_order": "none"}, "notes_on_the_results": {"notes": ["By Löwdin's projections, Bi's p orbital along the axis of Vzz holds 1.59 electrons, and the two across it 1.58 each on average. These counts move charge from anions to cations, so they compare only between sites with like neighbours, and to about 0.03 electron. In our tests an imbalance of under 0.2 electron followed the gradient poorly."]}, "run_times": {"this_property": ["r²SCAN+rVV10 single point with electric field gradients (8 atoms, 196 k-points, 800 eV cutoff): 62 s on 4 vCPUs (Intel Xeon).", "r²SCAN+rVV10 single point (8 atoms, 196 k-points): 28 s on 4 vCPUs (Intel Xeon).", "Together these used 6.0 vCPU-minutes."]}}